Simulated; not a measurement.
{"formula": "TmCoC2", "space_group": "Amm2", "property": "plasma frequency and Fermi velocity", "method": {"name": "r²SCAN", "program": "Our DFT code and BoltzTraP2 26.3.1", "known_error": "In our tests on 28 metals, its plasma frequencies missed the measured ones by 13% in the median and were mostly too high, most of all in the magnets Fe and FeSn, at 1.7 and 2.6 times the measured."}, "notes": ["BoltzTraP2 interpolated the bands from 704 irreducible k-points. The sums over the Fermi surface are at 300 K, without spin–orbit coupling. The plasma frequency is Drude's, unscreened. All electrons are taken to have one mean free path λ, which isn't calculated. Correlations that make electrons heavier are left out.", "The remaining notes are on the crystal's structure and ground state.", "Tm is calculated as trivalent, with its 4f electrons held in the core, so their moment and levels are left out. Its PAW file is pslibrary's, regenerated with an added f projector that was set by agreement with VASP."], "values": {"plasma_frequency_eV": 2.35, "rms_fermi_velocity_1e5_m_per_s": 2.58, "resistivity_times_mean_free_path_1e-16_ohm_m2": 24.7, "lowest_plasma_frequency_eV": 2.07, "highest_plasma_frequency_eV": 2.73, "resistivity_times_mean_free_path_along_best_axis_1e-16_ohm_m2": 17.5, "resistivity_times_mean_free_path_along_worst_axis_1e-16_ohm_m2": 31.8}, "structure": {"cell": {"a": 3.467, "b": 4.45, "c": 5.921}, "sites": [["Tm", "2a", 0, 0, 0], ["Co", "2b", 0.5, 0, 0.384], ["C", "4e", 0.5, 0.1546, 0.693]], "relaxed_in": "r²SCAN", "starting_structure": "a calculated one from the Materials Project"}, "ground_state": {"method": "r²SCAN", "program": "our DFT code", "energy_above_hull_meV_per_atom": 0, "magnetic_order_without_4f_moments": "none"}, "notes_on_the_results": {"notes": ["The plasma frequency is 2.73 eV along a, 2.21 along c and 2.07 along b, with a root mean square of 2.35.", "The resistivity times λ is 17.5 × 10⁻¹⁶ Ω m² along a, 30.5 along c and 31.8 along b, with a harmonic mean of 24.7."]}, "run_times": {"this_property": ["Our DFT code, r²SCAN single point with band energies, 3 runs (4 atoms, 972 k-points): from 14 s (bands at 256 k-points) to 18 s (bands at 704 k-points) on 4 vCPUs (AMD EPYC), summing to 46 s.", "BoltzTraP2, band interpolation and Boltzmann transport, 2 runs (4 atoms, 2 bands): 2 s (256 irreducible k-points) and 3 s (704 irreducible k-points) on 4 vCPUs (AMD EPYC).", "Together these used 3.4 vCPU-minutes."]}}